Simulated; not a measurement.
{"formula": "Li2SrYF8", "space_group": "I-4", "property": "band gap", "method": {"name": "HSE06, without phonons or spin–orbit coupling", "program": "dft", "known_error": "In our tests HSE06 and r²SCAN disagreed on which magnets are half-metals, as on Co₂MnSi and Co₂FeSi, and we have no test of one spin's gap against measurement."}, "notes": ["HSE06 exaggerates a metal's splitting of the spins, and can make a half-metal of one that really has no such gap, or no moments.", "The calculation keeps the crystal's symmetry, so it could miss a gap that needs orbitals or charges to order, or atoms to pair.", "The remaining notes are on the crystal's structure and ground state.", "r²SCAN can give a metal moments that are too large, or that the real one lacks, and can choose the wrong order."], "caution": "The crystal's structure or ground state is in some doubt; see the notes after the results.", "values": {"band_gap_eV": 0.0, "gap_of_one_spin_eV": 10.38, "sizes_of_the_largest_moments_within_atomic_spheres_μB": {"F": 0.13}}, "structure": {"cell": {"a": 5.226, "c": 11.35}, "sites": [["Li", "2a", 0, 0, 0], ["Li", "2c", 0, 0.5, 0.25], ["Sr", "2b", 0, 0, 0.5], ["Y", "2d", 0, 0.5, 0.75], ["F", "8g", 0.1306, 0.2744, 0.9122], ["F", "8g", 0.1634, 0.779, 0.321]], "relaxed_in": "r²SCAN", "starting_structure": "a calculated one from the Alexandria database"}, "ground_state": {"method": "r²SCAN", "program": "dft", "energy_above_hull_meV_per_atom": 92, "band_gap_eV": 0.0, "magnetic_order": "ferromagnetic", "kind_of_order_is_decided_in_this_method": false}, "notes_on_the_results": {"notes": ["It is a half-metal in HSE06: the majority spin has a gap of 10.38 eV, with the Fermi level about 0.9 eV above the gap's lower edge.", "In r²SCAN it is a half-metal too.", "The remaining notes are on the crystal's structure and ground state.", "The magnetic order is undecided, since a rougher run with opposed spins, which are slight within the atomic spheres, ended near or below parallel spins and wasn't followed up.", "The ground state's Fermi level lies less than 0.1 eV below a gap of about 8.5 eV, with 1 hole between them for every 12 atoms. The crystal's carriers and moments are those of holes in its anions' p bands. A functional without exact exchange spreads such holes too far, and so can a hybrid on the same symmetric structure. A real crystal would probably trap them, on single anions or in bonds between two, and not be a magnetic metal."]}, "run_times": {"this_property": ["HSE06 single point with band energies (12 atoms, 5×5×5 k-mesh, bands at 7 k-points, spin-polarised): 40 s on 16 vCPUs (AMD EPYC)."]}}